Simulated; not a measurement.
{"material": "amorphous Ge₄₀Sb₁₇Te₃₁Se₁₂", "family": "selector and phase-change alloys", "design": {"base": "Ge", "second": "Sb", "second_percent": 17, "third": "Se", "third_percent": 12, "fourth": "Te", "fourth_percent": 31}, "nominal_atomic_percent": {"Ge": 40.0, "Sb": 17.0, "Se": 12.0, "Te": 31.0}, "method": "A learned potential (a NEP) cooled 6 melts of about 100 atoms (starting temperature 1200 K) at 0.7 K/ps, under 0.3 GPa, and another, PET-MAD, annealed them. r²SCAN+rVV10 then relaxed each glass's atoms and volume at 0 K. The melts were cooled under a load, which was chosen to bring six trial glasses near their measured densities. So fast a quench leaves more disorder than a real glass has, and the composition may really crystallise or unmix. The cells were relaxed in r²SCAN+rVV10 at one k-point, without spin, first by VASP and then more tightly by our DFT code, which moved a cell's atoms by up to 0.76 Å. The density, the neighbours, the spectrum and HSE06's levels are our DFT code's, of the cells as it left them. The moduli, the formation energy and any dielectric constant are VASP's, of the cells as VASP had left them. A cell counts as relaxed if no force is over 0.15 eV/Å. A learned potential proposes how the ions follow a strain or a field, and directions in which it slides are pinned. That can leave one cell's modulus a fifth too high. The moduli are Voigt's averages, an upper bound. Neighbours are counted within 0.4 Å of the sum of their covalent radii but not across four-membered rings, and their means are over the atoms. The mean bond length averages each kind of bond's median. The formation energy is from the elements' crystals and molecules, whose runs had their own cutoff and k-meshes, with no correction. The electrons' responses are plain r²SCAN's. The spectrum is our DFT code's, of independent electrons on a 2×2×2 mesh, with the empty bands raised by HSE06's shift. Tauc's line is fitted where α is 100,000 to 400,000 per cm. The index is at 1550 nm, from that spectrum alone. The index leaves out the defects' absorption, below the Tauc gap or under 0.25 eV in r²SCAN. A nearly gapless cell's index can be a fifth from the others'. In plain r²SCAN the mean gap of the cells is 0.52 eV at Γ, but 0.31 eV on the spectrum's mesh, so a gap at Γ can overstate a cell's band gap.", "check_against_measurements": {"summary": "Against measurements on chalcogenide films and glasses, this method's mean error, and its root-mean-square error in a change, were: density 3% low and 4% (32 cases, and 1 with no value); Young's modulus 14% low and 20% (32 cases); index 7% high and 11% (18 cases); dielectric constant κ 4% high and 24% (8 cases, and 2 with no value); Tauc gap 22% low and 29% (27 cases). Over amorphous materials of all sorts, they were 1% high and 2% for 50 bond lengths, and 1% high and 13% for 53 coordination numbers. Between like materials the Tauc gap did no better than predicting no change. There were too few cases to judge dielectric constant κ. No formation energy or thermal conductivity was compared. The check didn't have our DFT code's relaxation, spectra and levels, so the errors with those are untested.", "properties": {"density": {"bar": "met", "least_change_taken_as_resolved": "10%"}, "Young's modulus": {"bar": "missed, with an error in a change of 20%, against a bar of 13% and 44% for predicting no change", "least_change_taken_as_resolved": "22%"}, "refractive index": {"bar": "missed, with an error in a change of 11%, against a bar of 3.5% and 22% for predicting no change", "least_change_taken_as_resolved": "13%"}, "mean bond length": {"bar": "missed, with an error in a change of 2.7% among films, against a bar of 2% and 22% for predicting no change", "least_change_taken_as_resolved": "4%"}, "mean coordination number": {"bar": "missed, with an error in a change of 13% (15% among films), against a bar of 10% and 69% for predicting no change", "least_change_taken_as_resolved": "17%"}}, "failed": {"Tauc gap, between like materials": "an error in a change of 29%, against a bar of 9% and 24% for predicting no change"}}, "density_g_per_cm3": {"mean": 5.469, "standard_error": 0.028, "cells": 6}, "youngs_modulus_gpa": null, "refractive_index": null, "tauc_gap_ev": {"mean": 0.472, "standard_error": 0.042, "cells": 6}, "mean_coordination": {"mean": 3.0, "standard_error": 0.017, "cells": 6}, "mean_bond_length_angstrom": {"mean": 2.661, "standard_error": 0.006, "cells": 6}, "formation_energy_ev_per_atom": {"mean": 0.033, "standard_error": 0.003, "cells": 6}, "reuss_lower_bound_on_youngs_modulus_gpa": null, "neighbours": {"Ge": {"Ge": {"number": 1.117, "median_distance_angstrom": 2.517}, "Sb": {"number": 0.504, "median_distance_angstrom": 2.709}, "Se": {"number": 0.579, "median_distance_angstrom": 2.458}, "Te": {"number": 1.421, "median_distance_angstrom": 2.691}}, "Sb": {"Ge": {"number": 1.186, "median_distance_angstrom": 2.709}, "Sb": {"number": 0.745, "median_distance_angstrom": 2.9}, "Se": {"number": 0.275, "median_distance_angstrom": 2.654}, "Te": {"number": 0.971, "median_distance_angstrom": 2.888}}, "Se": {"Ge": {"number": 1.931, "median_distance_angstrom": 2.458}, "Sb": {"number": 0.389, "median_distance_angstrom": 2.654}}, "Te": {"Ge": {"number": 1.833, "median_distance_angstrom": 2.691}, "Sb": {"number": 0.532, "median_distance_angstrom": 2.888}}}, "spectrum": {"note": "Near and below the gap it includes the defect states that so fast a quench leaves. There one cell's transition can dominate, and so coarse a mesh can exaggerate it. Points that those lowest transitions dominate are left out.", "photon_energy_ev": [1.0, 1.5, 2.0, 2.5, 3.0, 3.5], "epsilon_2": [7.953, 12.504, 15.031, 16.868, 17.085, 16.165]}, "each_cells_hse06_gap_between_levels_at_gamma_ev": [0.682, 0.824, 0.874, 0.573, 0.665, 0.764], "hse06_shift_of_the_spectrum_ev": 0.257, "each_cells_refractive_index": [null, 4.625, 4.518, 4.901, 4.566, 4.636], "notes_on_the_results": {"why_null": "Values of refractive_index and each_cells_refractive_index that aren't known to be sound are left out. Values of youngs_modulus_gpa and reuss_lower_bound_on_youngs_modulus_gpa that aren't known to be sound are left out.", "remarks": ["Cell 1 gave no response to a field. As VASP had left it, its gap in r²SCAN is under 0.25 eV on the spectrum's finer mesh, which is too narrow for a finite field, and its response is left out.", "Cell 2 gave no response to a field. As VASP had left it, its gap in r²SCAN is under 0.25 eV on the spectrum's finer mesh, which is too narrow for a finite field, and its response is left out.", "Cell 4 gave no response to a field. As VASP had left it, its ε∞ was very uneven or far too large, as a level in the gap can make it, and is left out.", "HSE06's highest filled and lowest empty levels at Γ may be a defect's.", "HSE06's shift is how much further apart it puts the six levels on each side of the gap, on average, than r²SCAN does.", "Tauc's line is fitted to the cells' mean r²SCAN spectrum of independent electrons, raised by HSE06's shift, where α is 100,000 to 400,000 cm⁻¹.", "The cells that have a spectrum have a mean density of 5.469 g/cm³."]}, "run_times": ["melt and quench on a learned NEP in LAMMPS, and an anneal on PET-MAD-S 1.6, 6 runs (97 to 103 atoms): 1,015 to 1,558 s each on 4 vCPUs (AMD EPYC).", "r²SCAN+rVV10 relaxation in our DFT code, 6 runs (97 to 103 atoms): 88 to 294 s each on 8 vCPUs (AMD EPYC, Intel Xeon).", "r²SCAN optical spectrum and HSE06 levels in our DFT code, 6 runs (97 to 103 atoms): 119 to 176 s each on 16 vCPUs (AMD EPYC, Intel Xeon)."]}